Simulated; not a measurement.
{"subject": "A step of wet etching: the Si–O bond of SiF₃–OSiH₃, attacked in water by H₃PO₄, with no further water molecules", "context": "The cluster is a free molecule that stands for one site of SiO₂, with no lattice to hold it. The etchant is met in hot phosphoric acid. Clusters and etchants are crossed systematically, so this needn't be a workable etch, and one step's rate isn't a film's etch rate.", "cluster_smiles": "F[Si:1](F)(F)[O:2][SiH3]", "etchant_smiles": "[OH:3]P(O)(O)=O", "numbered_atoms": "1 is the centre, 2 leaves it, and 3 or an atom like it attacks. Protons on N, O, S and halogens are free to move, so the names are of the starting forms.", "total_charge": 0, "method": {"search": "A learned potential (OrbMol-v2), with a correction for the solvent that we fitted to DFT, searched at random for the complexes, intermediates and saddles, with protons passing directly or by way of the other molecules. It kept only paths on which the named etchant breaks the named bond, though a water may bind the centre too, and which leave the cluster's other bonds whole. So an attack by another of the molecules, on another bond or on a capping group may be faster. Most of that search ran on a quicker network that we taught to copy the potential, which then refined the lowest. All structures are closed shells, so no path by way of radicals, or of the solid's own electrons and holes, was searched.", "structures_and_vibrations": "B3LYP-D4 in PySCF, in a C-PCM continuum of water with SMD's radii (but at least 2 Å for metals), then converged the lowest candidates, followed each saddle downhill to both its ends by relaxations in short steps, and gave the vibrations, by differences of its forces. Its basis is def2-SVP on H to F, and def2-TZVP on heavier atoms without the main groups' f functions, with diffuse functions on N, chalcogens and halogens. Every structure, vibration and energy here is from DFT or beyond. ", "energies": "Final energies are single points by PySCF, in the def2-TZVPD basis with density fitting, in SMD's continuum of water at 25 °C, with SMD18's radii for Br and I and at least 2 Å for each metal. Elements past Kr have def2's scalar-relativistic core potentials, and there is no other relativity, no spin–orbit coupling and no counterpoise correction. The second continuum is C-PCM, with 1.2 times the van der Waals radii (1.32 Å for H, and at least 2.4 Å for metals) and no surface tensions. The values in a vacuum are on the same structures. There most ions with two or more negative charges don't bind their last electrons, which only the basis holds in. CCSD(T) is a composite estimate of its basis limit in a vacuum, with ωB97M-V's solvation energy added: Hartree–Fock in quadruple zeta, MP2's correlation extrapolated from triple and quadruple zeta (both by PySCF), and Psi4's DLPNO-CCSD(T) less its local MP2 in triple zeta, with its normal cut-offs, but for a tight one on pairs and looser ones on triples. The bases are jun-cc-pV(n+d)Z for H, B to F and Al to Cl, cc-pwCVnZ for the d block, and aug-cc-pwCVnZ less its highest diffuse shell for the heavier p block, with core potentials from Cu on. The d block's outer cores and the heavier p block's d shells are correlated, and other cores are frozen. On 14 small reactions of ours, the local approximation was 0.014 eV (0.6% of their mean size) from canonical CCSD(T) on average, and at most 0.04 eV (3%), and bound every complex a little too weakly.", "charges_and_bond_orders": "Charges, Wiberg's bond orders (both in intrinsic atomic orbitals) and frontier levels are ωB97M-V's in SMD. Atoms are numbered by their lines in that point's own structure, and angles are in degrees.", "free_energies": "A free energy adds to each method's energy the zero-point and thermal terms of a rigid rotor and harmonic oscillator, with Grimme's free-rotor entropy for soft modes, at 1 mol/L. Each state is the lowest arrangement that was found for it, with no symmetry number or entropy of conformers, so values are for one bond. Changes of conformer and of hydrogen bonds, the moves of protons away from an intermediate's centre or within the reactants' and products' complexes, and a metal's uptake of water are all taken to be fast.", "barriers_and_rates": "The barrier is the largest rise in free energy along the path, from the separate reactants, their complex, or any intermediate that is reached before that rise's top. B3LYP-D4, with estimated thermal terms, judges which minima off the path are so reached. But where such a minimum seemed deep enough to raise the barrier, and its way in lay within about 30 kJ/mol of that top, ωB97M-V at 25 °C settles it for all methods. Every method's barrier is along the path that is lowest by ωB97M-V, which needn't be its own lowest. Rates are Eyring's, with no tunnelling or recrossing. The continuum is that of pure water at 25 °C at every temperature, which is a rough stand-in for a hot or concentrated bath, and its own entropy is counted in the energy. Bringing molecules together costs a gas's entropy here, so a barrier from the separate reactants probably grows too fast with temperature, by roughly 15 kJ/mol in 100 K, and these rates give no reliable activation energy."}, "known_errors": "These calculations missed their check against measurements, in every method. On 31 measured rates of molecules in water, ωB97M-V's barriers are 13 kJ/mol (17%) off on average, which is over a hundredfold in rate. It orders 49 of 53 clearly different pairs of molecules' rates rightly, but its differences are about as far off as the measured ones are large. Against 19 etch rates of Si, Ge and their compounds, each taken as one site's barrier, it's 27 kJ/mol (30%) off, and orders only 16 of 21 clear pairs rightly, so it doesn't predict selectivities. Its 22 activation energies are 30 kJ/mol (51%) too low on average. No molecule tested an oxidation, fluoride's attack on Si, or any bond of Si or Ge but Si–O, and nothing tested HfO₂, ZrO₂, a low-k film or any III–V compound but AlN. For Si–O bonds, ωB97M-V's barriers are 13 kJ/mol (19%) too high on average for four methylsiloxanes with H₃O⁺ and OH⁻, but 30 (30%) too low against six etch rates of silica. In our own tests, three new searches in place of the one, with an earlier and less thorough way of following them up, moved 102 barriers by 4 kJ/mol (6%) on average, 13 of them by over 10, and by at most 26. Converging and vibrating the structures again in a triple-zeta basis on every atom moved 21 smaller cases' barriers by 1.2 kJ/mol (1.4%) on average, and by at most 4. The forces leave out the grid's response. Adding it, on a finer grid, moved 34 structures' free energies by 0.3 kJ/mol on average (0.4% of a typical barrier), and by at most 3.", "separate_reactants": {"about": "The zero of every level is the cluster alone at 1 mol/L, and the etchant together with its waters at 1 mol/L, each in the continuum.", "cluster": {"centre": "Si2", "centre's_charge": 2.16, "centre's_neighbours": [{"atoms": "Si2–O5", "group": "O(Si), which leaves", "length_ang": 1.569, "bond_order": 0.81, "charge": -1.02, "hydrogen_bonds_accepted": 0}, {"atoms": "Si2–F1", "group": "F", "length_ang": 1.585, "bond_order": 0.66, "charge": -0.57, "hydrogen_bonds_accepted": 0, "angle_from_the_leaving_atom": 112}, {"atoms": "Si2–F3", "group": "F", "length_ang": 1.586, "bond_order": 0.66, "charge": -0.57, "hydrogen_bonds_accepted": 0, "angle_from_the_leaving_atom": 112}, {"atoms": "Si2–F4", "group": "F", "length_ang": 1.586, "bond_order": 0.66, "charge": -0.57, "hydrogen_bonds_accepted": 0, "angle_from_the_leaving_atom": 112}], "highest_filled_eV": -11.712, "lowest_empty_eV": 0.612}, "etchant_with_its_waters": {"molecules": "H₃PO₄", "highest_filled_eV": -11.412}}, "mechanism": "associative: the centre takes a new group, and the bond breaks afterwards", "lowest_path_found": [{"point": "the reactants' complex", "molecules": "Si₂H₃OF₃ + H₃PO₄", "free_energy_at_25_C_kJ_per_mol": {"ωB97M-V": 21.6, "PBE0-D3(BJ)": 24.6, "r²SCAN-D4": 21.5, "LC-ωPBE-D3(BJ)": 24.0, "CCSD(T)": 26.0, "ωB97M-V in C-PCM": 25.3}, "energy_without_thermal_terms_by_ωB97M-V_kJ_per_mol": -29.9, "centre": "Si2", "centre's_charge": 2.12, "centre's_neighbours": [{"atoms": "Si2–O5", "group": "O(Si), which leaves", "length_ang": 1.579, "bond_order": 0.8, "charge": -1.02, "hydrogen_bonds_accepted": 0}, {"atoms": "Si2–F1", "group": "F", "length_ang": 1.585, "bond_order": 0.66, "charge": -0.57, "hydrogen_bonds_accepted": 0, "angle_from_the_leaving_atom": 115}, {"atoms": "Si2–F3", "group": "F", "length_ang": 1.587, "bond_order": 0.65, "charge": -0.57, "hydrogen_bonds_accepted": 0, "angle_from_the_leaving_atom": 115}, {"atoms": "Si2–F4", "group": "F", "length_ang": 1.594, "bond_order": 0.64, "charge": -0.58, "hydrogen_bonds_accepted": 0, "angle_from_the_leaving_atom": 108}]}, {"point": "saddle 1", "what": "Between the two ends of its descents, Si2–O11 forms.", "unstable_mode_per_cm": "146i", "that_mode_mostly_changes": ["Si2–O11"], "free_energy_at_25_C_kJ_per_mol": {"ωB97M-V": 26.3, "PBE0-D3(BJ)": 30.8, "r²SCAN-D4": 27.8, "LC-ωPBE-D3(BJ)": 28.4, "CCSD(T)": 34.8, "ωB97M-V in C-PCM": 30.0}, "energy_without_thermal_terms_by_ωB97M-V_kJ_per_mol": -29.5, "centre": "Si2", "centre's_charge": 2.07, "centre's_neighbours": [{"atoms": "Si2–O5", "group": "O(Si), which leaves", "length_ang": 1.603, "bond_order": 0.76, "charge": -1.02, "hydrogen_bonds_accepted": 0}, {"atoms": "Si2–F1", "group": "F", "length_ang": 1.598, "bond_order": 0.64, "charge": -0.58, "hydrogen_bonds_accepted": 0, "angle_from_the_leaving_atom": 120}, {"atoms": "Si2–F3", "group": "F", "length_ang": 1.603, "bond_order": 0.63, "charge": -0.57, "hydrogen_bonds_accepted": 0, "angle_from_the_leaving_atom": 120}, {"atoms": "Si2–F4", "group": "F", "length_ang": 1.627, "bond_order": 0.59, "charge": -0.6, "hydrogen_bonds_accepted": 0, "angle_from_the_leaving_atom": 100}, {"atoms": "Si2–O11", "group": "O(P)", "length_ang": 2.216, "bond_order": 0.24, "charge": -0.98, "hydrogen_bonds_accepted": 0, "angle_from_the_leaving_atom": 83}]}, {"point": "intermediate 1", "what": "an adduct", "molecules": "Si₂H₆PO₅F₃", "free_energy_at_25_C_kJ_per_mol": {"ωB97M-V": 21.6, "PBE0-D3(BJ)": 23.0, "r²SCAN-D4": 20.3, "LC-ωPBE-D3(BJ)": 20.1, "CCSD(T)": 29.7, "ωB97M-V in C-PCM": 21.3}, "energy_without_thermal_terms_by_ωB97M-V_kJ_per_mol": -35.2, "centre": "Si2", "centre's_charge": 2.04, "centre's_neighbours": [{"atoms": "Si2–O5", "group": "O(Si), which leaves", "length_ang": 1.66, "bond_order": 0.67, "charge": -1.01, "hydrogen_bonds_accepted": 1}, {"atoms": "Si2–F1", "group": "F", "length_ang": 1.619, "bond_order": 0.61, "charge": -0.59, "hydrogen_bonds_accepted": 0, "angle_from_the_leaving_atom": 121}, {"atoms": "Si2–F3", "group": "F", "length_ang": 1.675, "bond_order": 0.54, "charge": -0.62, "hydrogen_bonds_accepted": 0, "angle_from_the_leaving_atom": 93}, {"atoms": "Si2–F4", "group": "F", "length_ang": 1.618, "bond_order": 0.61, "charge": -0.59, "hydrogen_bonds_accepted": 0, "angle_from_the_leaving_atom": 121}, {"atoms": "Si2–O7", "group": "O(P)", "length_ang": 1.834, "bond_order": 0.45, "charge": -0.95, "hydrogen_bonds_accepted": 0, "angle_from_the_leaving_atom": 90}]}, {"point": "saddle 2", "what": "Between the two ends of its descents, H16 moves from O9 to O5.", "unstable_mode_per_cm": "719i", "that_mode_mostly_changes": ["O5–H16", "O9–H16"], "free_energy_at_25_C_kJ_per_mol": {"ωB97M-V": 46.1, "PBE0-D3(BJ)": 41.6, "r²SCAN-D4": 37.1, "LC-ωPBE-D3(BJ)": 40.7, "CCSD(T)": 55.8, "ωB97M-V in C-PCM": 45.7}, "energy_without_thermal_terms_by_ωB97M-V_kJ_per_mol": -2.2, "note": "By ωB97M-V, with the thermal terms, it lies under a neighbouring minimum, and so is no barrier from that side.", "centre": "Si2", "centre's_charge": 2.04, "centre's_neighbours": [{"atoms": "Si2–O5", "group": "O(Si), which leaves", "length_ang": 1.803, "bond_order": 0.49, "charge": -0.92, "hydrogen_bonds_accepted": 1}, {"atoms": "Si2–F1", "group": "F", "length_ang": 1.619, "bond_order": 0.62, "charge": -0.59, "hydrogen_bonds_accepted": 0, "angle_from_the_leaving_atom": 90}, {"atoms": "Si2–F3", "group": "F", "length_ang": 1.657, "bond_order": 0.56, "charge": -0.62, "hydrogen_bonds_accepted": 0, "angle_from_the_leaving_atom": 177}, {"atoms": "Si2–F4", "group": "F", "length_ang": 1.627, "bond_order": 0.61, "charge": -0.58, "hydrogen_bonds_accepted": 0, "angle_from_the_leaving_atom": 88}, {"atoms": "Si2–O11", "group": "O(P)", "length_ang": 1.698, "bond_order": 0.6, "charge": -0.96, "hydrogen_bonds_accepted": 0, "angle_from_the_leaving_atom": 89}], "other_changing_bonds": [{"atoms": "O5–H16", "length_ang": 1.224, "bond_order": 0.39}, {"atoms": "O9–H16", "length_ang": 1.192, "bond_order": 0.42}]}, {"point": "intermediate 2", "what": "an adduct", "molecules": "Si₂H₆PO₅F₃", "free_energy_at_25_C_kJ_per_mol": {"ωB97M-V": 46.1, "PBE0-D3(BJ)": 44.7, "r²SCAN-D4": 42.2, "LC-ωPBE-D3(BJ)": 43.2, "CCSD(T)": 53.2, "ωB97M-V in C-PCM": 46.2}, "energy_without_thermal_terms_by_ωB97M-V_kJ_per_mol": -9.0, "centre": "Si2", "centre's_charge": 2.06, "centre's_neighbours": [{"atoms": "Si2–O5", "group": "OH(Si), which leaves", "length_ang": 1.897, "bond_order": 0.41, "charge": -0.84, "hydrogen_bonds_accepted": 0}, {"atoms": "Si2–F1", "group": "F", "length_ang": 1.61, "bond_order": 0.63, "charge": -0.58, "hydrogen_bonds_accepted": 0, "angle_from_the_leaving_atom": 88}, {"atoms": "Si2–F3", "group": "F", "length_ang": 1.645, "bond_order": 0.58, "charge": -0.61, "hydrogen_bonds_accepted": 0, "angle_from_the_leaving_atom": 178}, {"atoms": "Si2–F4", "group": "F", "length_ang": 1.617, "bond_order": 0.62, "charge": -0.58, "hydrogen_bonds_accepted": 0, "angle_from_the_leaving_atom": 85}, {"atoms": "Si2–O11", "group": "O(P)", "length_ang": 1.664, "bond_order": 0.65, "charge": -0.97, "hydrogen_bonds_accepted": 0, "angle_from_the_leaving_atom": 89}]}, {"point": "saddle 3", "what": "Between the two ends of its descents, Si2–O5 breaks.", "unstable_mode_per_cm": "48i", "that_mode_mostly_changes": ["Si2–O5"], "free_energy_at_25_C_kJ_per_mol": {"ωB97M-V": 56.0, "PBE0-D3(BJ)": 57.3, "r²SCAN-D4": 53.5, "LC-ωPBE-D3(BJ)": 58.3, "CCSD(T)": 62.0, "ωB97M-V in C-PCM": 55.9}, "energy_without_thermal_terms_by_ωB97M-V_kJ_per_mol": 1.3, "centre": "Si2", "centre's_charge": 2.11, "centre's_neighbours": [{"atoms": "Si2–O5", "group": "OH(Si), which leaves", "length_ang": 2.387, "bond_order": 0.18, "charge": -0.88, "hydrogen_bonds_accepted": 0}, {"atoms": "Si2–F1", "group": "F", "length_ang": 1.587, "bond_order": 0.66, "charge": -0.56, "hydrogen_bonds_accepted": 0, "angle_from_the_leaving_atom": 78}, {"atoms": "Si2–F3", "group": "F", "length_ang": 1.605, "bond_order": 0.63, "charge": -0.59, "hydrogen_bonds_accepted": 0, "angle_from_the_leaving_atom": 177}, {"atoms": "Si2–F4", "group": "F", "length_ang": 1.584, "bond_order": 0.66, "charge": -0.56, "hydrogen_bonds_accepted": 0, "angle_from_the_leaving_atom": 78}, {"atoms": "Si2–O11", "group": "O(P)", "length_ang": 1.617, "bond_order": 0.7, "charge": -0.97, "hydrogen_bonds_accepted": 0, "angle_from_the_leaving_atom": 82}]}, {"point": "the products' complex", "molecules": "SiH₂PO₄F₃ + SiH₄O", "free_energy_at_25_C_kJ_per_mol": {"ωB97M-V": 41.4, "PBE0-D3(BJ)": 38.3, "r²SCAN-D4": 37.2, "LC-ωPBE-D3(BJ)": 40.7, "CCSD(T)": 44.0, "ωB97M-V in C-PCM": 43.9}, "energy_without_thermal_terms_by_ωB97M-V_kJ_per_mol": -7.0, "centre": "Si2", "centre's_charge": 2.16, "centre's_neighbours": [{"atoms": "Si2–O5", "group": "OH(Si), which leaves", "length_ang": 3.263, "bond_order": 0, "charge": -0.85, "hydrogen_bonds_accepted": 1}, {"atoms": "Si2–F1", "group": "F", "length_ang": 1.577, "bond_order": 0.67, "charge": -0.56, "hydrogen_bonds_accepted": 0}, {"atoms": "Si2–F3", "group": "F", "length_ang": 1.578, "bond_order": 0.67, "charge": -0.56, "hydrogen_bonds_accepted": 0}, {"atoms": "Si2–F4", "group": "F", "length_ang": 1.579, "bond_order": 0.67, "charge": -0.56, "hydrogen_bonds_accepted": 0}, {"atoms": "Si2–O10", "group": "O(P)", "length_ang": 1.597, "bond_order": 0.74, "charge": -0.98, "hydrogen_bonds_accepted": 0}]}], "barrier": {"at_25_C_kJ_per_mol": {"ωB97M-V": 56.0, "PBE0-D3(BJ)": 57.3, "r²SCAN-D4": 53.5, "LC-ωPBE-D3(BJ)": 58.3, "CCSD(T)": 62.0, "ωB97M-V in C-PCM": 55.9}, "range_over_the_methods_kJ_per_mol": 8.5, "that_range_as_percent_of_ωB97M-V's_barrier": 15, "by_ωB97M-V_it_runs": "from the separate reactants to saddle 3", "its_parts_by_ωB97M-V_kJ_per_mol": {"energy_in_a_vacuum": -23.0, "the_continuum": 24.3, "zero_point_energy": 4.6, "thermal_enthalpy": 0.0, "minus_T_times_entropy": 50.1}, "the_same_rise_by_the_structures'_B3LYP-D4_kJ_per_mol": 54.1}, "rates": [{"celsius": 25, "barrier_by_ωB97M-V_kJ_per_mol": 56.0, "log10_of_the_rate_per_second_with_1_mol_per_L_of_etchant": {"ωB97M-V": 3.0, "PBE0-D3(BJ)": 2.8, "r²SCAN-D4": 3.4, "LC-ωPBE-D3(BJ)": 2.6, "CCSD(T)": 1.9, "ωB97M-V in C-PCM": 3.0}, "log10_of_the_dilute_rate_constant_from_the_separate_reactants_by_ωB97M-V_L_per_mol_s": 3.0}, {"celsius": 80, "barrier_by_ωB97M-V_kJ_per_mol": 65.6, "log10_of_the_rate_per_second_with_1_mol_per_L_of_etchant": {"ωB97M-V": 3.2, "PBE0-D3(BJ)": 3.0, "r²SCAN-D4": 3.5, "LC-ωPBE-D3(BJ)": 2.8, "CCSD(T)": 2.3, "ωB97M-V in C-PCM": 3.2}}, {"celsius": 160, "barrier_by_ωB97M-V_kJ_per_mol": 79.3, "log10_of_the_rate_per_second_with_1_mol_per_L_of_etchant": {"ωB97M-V": 3.4, "PBE0-D3(BJ)": 3.2, "r²SCAN-D4": 3.7, "LC-ωPBE-D3(BJ)": 3.1, "CCSD(T)": 2.7, "ωB97M-V in C-PCM": 3.4}}], "net_reaction": {"about": "That bond's reaction with the neutral reagent, between separate molecules in the continuum with no explicit water, each at 1 mol/L but for water, which is pure. Against eight measured equilibria, ωB97M-V's net reactions are 28 kJ/mol (109%) too favourable for the four in which HF replaces a borate's OH, and 6 (47%) off on average for the rest.", "smiles": "F[Si](F)(F)O[SiH3] + O=P(O)(O)O >> O=P(O)(O)O[Si](F)(F)F + O[SiH3]", "free_energy_at_25_C_kJ_per_mol": {"ωB97M-V": 25.9, "PBE0-D3(BJ)": 25.7, "r²SCAN-D4": 24.9, "LC-ωPBE-D3(BJ)": 26.6, "CCSD(T)": 26.6, "ωB97M-V in C-PCM": 27.4}, "energy_without_thermal_terms_by_ωB97M-V_kJ_per_mol": 24.5}, "starts_in_the_search": 12522, "series": ["Si–OSiH₃, with OH or F on the centre, in which what changes is the number of F groups on the centre", "Si–OSiH₃, with F or OSiH₃ on the centre, in which what changes is the number of OSiH₃ groups on the centre", "SiF₃ bound to another Si through O, in which what changes is the group that leaves", "Si–OSiH₃, with F or CH₃ on the centre, in which what changes is the number of CH₃ groups on the centre", "SiF₃ bound to SiH₃ through a bridge, in which what changes is the bridge", "SiF₃–OSiH₃ with each etchant"], "structures_ang": {"the separate cluster": ["F -0.840 -1.371 2.127", "Si -1.008 -0.107 1.184", "F -0.867 1.173 2.108", "F -2.503 -0.129 0.655", "O 0.038 -0.112 0.014", "Si 1.081 0.096 -1.262", "H 1.416 1.532 -1.351", "H 0.395 -0.367 -2.486", "H 2.287 -0.714 -0.989"], "the reactants' complex": ["F -0.860 2.716 0.305", "Si -0.651 1.943 -1.062", "F 0.892 1.627 -1.256", "F -0.962 3.039 -2.177", "O -1.622 0.722 -1.307", "Si -2.232 -0.771 -0.891", "O 1.807 -1.335 -0.097", "P 1.279 -0.544 1.169", "O 2.492 0.407 1.499", "O 1.258 -1.528 2.399", "O -0.039 0.090 1.000", "H -3.283 -1.053 -1.893", "H -2.824 -0.714 0.460", "H -1.167 -1.791 -0.983", "H 1.139 -1.868 -0.565", "H 2.696 1.087 0.831", "H 2.077 -2.028 2.567"], "saddle 1": ["F -0.753 2.675 0.448", "Si -0.559 1.780 -0.862", "F 0.966 1.575 -1.311", "F -0.930 2.928 -1.953", "O -1.659 0.676 -1.239", "Si -2.225 -0.838 -0.850", "O 1.866 -1.295 -0.141", "P 1.268 -0.430 1.029", "O 2.484 0.446 1.488", "O 0.964 -1.342 2.266", "O 0.023 0.298 0.679", "H -3.313 -1.117 -1.813", "H -2.757 -0.851 0.529", "H -1.148 -1.842 -1.007", "H 1.222 -1.804 -0.668", "H 2.863 1.054 0.826", "H 1.688 -1.915 2.578"], "intermediate 1": ["F 2.562 0.352 0.175", "Si 1.121 0.664 0.843", "F 1.710 0.332 2.375", "F 0.780 2.191 1.258", "O -0.038 -0.520 0.940", "Si -0.390 -1.606 2.172", "O 0.541 1.101 -0.842", "P -0.421 0.658 -1.913", "O -1.326 -0.483 -1.363", "O 0.276 0.207 -3.230", "O -1.292 1.819 -2.473", "H -0.790 -0.879 3.395", "H -1.524 -2.404 1.655", "H 0.775 -2.479 2.430", "H -1.831 2.314 -1.828", "H -1.040 -0.714 -0.432", "H 0.884 -0.552 -3.161"], "saddle 2": ["F -0.903 -0.462 2.317", "Si -1.305 -0.191 0.773", "F -2.720 0.558 1.200", "F -2.129 -1.356 -0.009", "O 0.219 -0.985 0.227", "Si 0.573 -2.632 0.146", "O 0.907 3.148 0.141", "P 0.465 1.868 -0.624", "O 1.524 0.788 -0.711", "O 0.068 2.504 -1.986", "O -0.790 1.258 0.053", "H 2.045 -2.737 0.223", "H -0.078 -3.298 1.293", "H 0.079 -3.187 -1.132", "H 1.253 3.023 1.045", "H 1.011 -0.191 -0.262", "H -0.219 1.894 -2.691"], "intermediate 2": ["F -0.841 -0.412 2.307", "Si -1.308 -0.139 0.790", "F -2.714 0.590 1.231", "F -2.082 -1.336 0.027", "O 0.275 -1.023 0.230", "Si 0.571 -2.702 0.116", "O 0.792 3.215 0.146", "P 0.494 1.894 -0.637", "O 1.607 0.909 -0.705", "O 0.028 2.516 -1.995", "O -0.767 1.234 0.023", "H 2.036 -2.850 0.216", "H -0.139 -3.317 1.252", "H 0.064 -3.192 -1.180", "H 1.175 3.106 1.036", "H 0.980 -0.377 -0.147", "H -0.170 1.885 -2.710"], "saddle 3": ["F -1.401 1.848 -0.194", "Si -0.652 0.929 -1.249", "F -1.661 1.046 -2.492", "F 0.655 1.556 -1.887", "O 0.859 0.870 0.598", "Si 1.111 2.085 1.716", "O 0.735 -1.774 0.794", "P -0.309 -1.993 -0.224", "O 0.004 -3.049 -1.342", "O -1.640 -2.507 0.414", "O -0.669 -0.670 -1.007", "H 2.432 1.891 2.360", "H 0.049 2.077 2.750", "H 1.078 3.350 0.953", "H 0.983 -0.077 0.862", "H 0.813 -2.901 -1.867", "H -2.388 -2.681 -0.187"], "the products' complex": ["F -2.132 -0.156 -1.736", "Si -0.593 0.027 -2.028", "F -0.132 1.436 -1.485", "F -0.417 0.045 -3.597", "O -1.101 0.210 1.190", "Si -0.749 1.736 1.802", "O 0.493 -1.824 0.992", "P 1.298 -1.727 -0.332", "O 1.906 -2.986 -0.773", "O 0.262 -1.178 -1.422", "O 2.286 -0.520 -0.089", "H 0.709 1.878 1.631", "H -1.127 1.803 3.233", "H -1.490 2.763 1.037", "H -0.136 -1.051 1.176", "H -2.025 -0.092 1.187", "H 2.949 -0.366 -0.787"]}, "run_times": ["search by a learned potential (OrbMol-v2) plus a model of solvation, 2 runs (11 to 17 atoms): 78 to 1,094 s each on 16 vCPUs (AMD EPYC, Intel Xeon).", "convergence of saddles, with the descents to their ends, by B3LYP-D4 in C-PCM water, in PySCF, 3 runs (17 atoms): 316 to 426 s each on 8 vCPUs (AMD EPYC).", "relaxation of the lowest candidates by B3LYP-D4 in C-PCM water, in PySCF, 5 runs (17 atoms): 36 to 311 s each on 8 vCPUs (AMD EPYC).", "vibrations by B3LYP-D4 in C-PCM water, in PySCF, 8 runs (11 to 17 atoms): 85 to 442 s each on 16 vCPUs (AMD EPYC, Intel Xeon).", "search by a learned potential (OrbMol-v2) plus a model of solvation, 3 runs (6 to 9 atoms): 18 to 175 s each on 4 vCPUs (AMD EPYC).", "relaxation of the lowest candidates by B3LYP-D4 in C-PCM water, in PySCF, 4 runs (6 to 11 atoms): 17 to 437 s each on 4 vCPUs (AMD EPYC).", "vibrations by B3LYP-D4 in C-PCM water, in PySCF, 3 runs (6 to 9 atoms): 21 to 130 s each on 4 vCPUs (AMD EPYC).", "def2-TZVPD single points in PySCF, in four functionals in SMD water, and in ωB97M-V also in C-PCM and a vacuum, 11 runs (6 to 17 atoms): 39 to 589 s each on 4 vCPUs (AMD EPYC, Intel Xeon)."]}